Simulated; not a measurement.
{"formula": "Y2Cl3", "space_group": "C2/m", "property": "dielectric response", "method": {"name": "r²SCAN perturbation theory for the field, and r²SCAN+rVV10 finite displacements for the vibrations, at 0 K", "program": "dft", "known_error": "In our tests against measurements, in r²SCAN, electronic permittivities of main-group and closed-shell compounds were typically 4% too high (65 crystals), and static ones under 20 were 4% off (85, mostly measured at room temperature)."}, "notes": ["In our tests on crystals that have gaps under 1.5 eV and no Pb or Bi, the electronic permittivity was up to 40% off.", "The indices and the reflectance, at normal incidence, hold well below the gap and above the vibrations, and the polarisability is by Clausius and Mossotti's relation. A single permittivity is a mean over directions, and the single index and the reflectance follow from the mean electronic permittivity. The principal indices are listed lowest first, and the birefringence is their spread.", "Tensors have x along a and y in the plane of a and b, and a Born tensor is that of the atom at its site's listed position, with a row for each direction of the field. An element's sites are numbered in the structure's order.", "The listed frequencies are harmonic, at Γ and transverse, with each degenerate set given once. Stability away from Γ wasn't calculated."], "caution": "Some of these results are doubtful; see the notes after them.", "values": {"static_permittivity": 9.76, "electronic_permittivity": 6.63, "ionic_permittivity": 3.13, "refractive_index": 2.57, "principal_refractive_indices": [2.254, 2.535, 2.895], "birefringence": 0.641, "reflectance_below_the_gap": 0.194, "electronic_polarisability_Å3_per_formula_unit": 19.9, "static_permittivity_tensor": [[8.25, 0, 1.66], [0, 11.1, 0], [1.66, 0, 9.95]], "electronic_permittivity_tensor": [[5.44, 0, 0.6], [0, 8.38, 0], [0.6, 0, 6.07]], "born_charges_e": [{"site": "Y1", "mean": 1.53, "tensor": [[1.99, 0, -0.28], [0, 2.07, 0], [-0.09, 0, 0.54]]}, {"site": "Y2", "mean": 2.26, "tensor": [[1.8, 0, 0.46], [0, 1.53, 0], [0.85, 0, 3.46]]}, {"site": "Cl1", "mean": -1.54, "tensor": [[-0.79, 0, -0.52], [0, -1.35, 0], [-0.69, 0, -2.48]]}, {"site": "Cl2", "mean": -1.21, "tensor": [[-1.97, 0, 0.25], [0, -1.03, 0], [-0.12, 0, -0.62]]}, {"site": "Cl3", "mean": -1.05, "tensor": [[-1.03, 0, 0.1], [0, -1.22, 0], [0.05, 0, -0.89]]}], "infrared_active_frequencies_cm-1": [96, 105, 132, 144, 170, 174, 189, 203, 209, 221, 239, 257], "permittivity_that_each_adds": [0.01, 0.33, 0.22, 0.53, 0.05, 0.23, 0.58, 0.31, 0.3, 0.21, 0.3, 0.05], "other_optical_frequencies_cm-1": [88, 95, 97, 110, 132, 158, 159, 170, 186, 201, 215, 230, 235, 248, 267], "highest_polar_longitudinal_frequency_cm-1": 269}, "structure": {"cell": {"a": 15.031, "b": 3.829, "c": 10.038, "beta": 117.7}, "sites": [["Y", "4i", 0.0894, 0, 0.4481], ["Y", "4i", 0.3629, 0, 0.2067], ["Cl", "4i", 0.1581, 0, 0.0111], ["Cl", "4i", 0.2701, 0, 0.3824], ["Cl", "4i", 0.4508, 0, 0.7684]], "relaxed_in": "r²SCAN+rVV10", "starting_structure": "a calculated one from the Materials Project"}, "ground_state": {"method": "r²SCAN+rVV10", "program": "dft", "energy_above_hull_meV_per_atom": 0, "magnetic_order": "none"}, "notes_on_the_results": {"notes": ["The least direct gap is only 0.98 eV in r²SCAN+rVV10, whose gaps are usually too narrow, so the electronic permittivity and the figures that grow with it may be too large. In our tests r²SCAN's ε∞ was 7% above measurement in GaAs, but 29% in Cu₂O, whose band edge has d states.", "Of the 3.13 that the ions add to the mean permittivity, 0.58 comes from the vibration at 189 cm⁻¹ (kinetic energy 73% Cl and 27% Y), 0.53 from that at 144 cm⁻¹ (57% Cl and 43% Y) and 0.33 from that at 105 cm⁻¹ (68% Y and 32% Cl). The polar vibrations' mean frequency, weighted by what each adds and taken over inverse squares, is 162 cm⁻¹.", "The lowest optical vibration's kinetic energy is 67% Y and 33% Cl, and the highest one's 68% Cl and 32% Y.", "The structure's symmetry forbids piezoelectricity.", "The remaining notes are on the crystal's structure and ground state.", "At its size, the gap in r²SCAN+rVV10 is typically 20 to 40% too narrow, by our tests, and can be under half the real one."]}, "run_times": {"this_property": ["r²SCAN+rVV10 finite-difference Γ-point phonons with their ground state (10 atoms, 96 k-points): 73 s on 16 vCPUs (AMD EPYC).", "r²SCAN DFPT permittivity and Born charges with their ground state (10 atoms, 96 k-points, further k-points of its own for the field's response): 16 s on 16 vCPUs (AMD EPYC).", "Together these used 24 vCPU-minutes."]}}